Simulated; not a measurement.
{"formula": "CaFeAuP", "space_group": "P4/nmm", "property": "magnetic ordering temperature, exchange couplings and magnons", "method": {"name": "r²SCAN linear response, with a classical Monte Carlo", "program": "The DFT code and UppASD 6.0.2"}, "notes": ["The spins are turned slightly, with all the electrons free to relax, and the energy is mapped on E = −Σ J e·e over pairs of unit vectors, so a positive J favours parallel spins.", "The Curie–Weiss temperature is much rougher than an ordering temperature, and can have the wrong sign where couplings compete.", "A coupling's neighbours are the number of such pairs that an atom of its first site has, on average.", "The values leave out spin–orbit coupling.", "The remaining notes are on the crystal's structure and ground state.", "r²SCAN puts the magnetic metals Cr, Fe and Co too low in energy beside many of their compounds, so one that has been made can seem unstable, most of all where that element is among its competing phases.", "In square sheets of Fe in tetrahedra, r²SCAN gives moments that are too large, and often a gap. Real crystals with such sheets are mostly metals, with smaller moments or, as in FeSe and LiFeAs, no magnetic order.", "r²SCAN can give a metal moments that are too large, or that the real one lacks, and can choose the wrong order."], "caution": "Some of these results are doubtful; see the notes after them.", "values": {"neel_temperature_K": 378, "mean_field_temperature_K": 715, "curie_weiss_temperature_K": -968, "model_keeps_the_order": true, "magnon_bandwidth_meV": 356, "fastest_magnon_speed_km_per_s": 110, "slowest_magnon_speed_km_per_s": 10, "mean_spins_with_what_they_induce_μB": {"Fe": 2.54}, "chief_couplings": [{"pair": "Fe–Fe", "distance_Å": 2.71, "neighbours": 2, "spins": "opposed", "J_meV": -71.0}, {"pair": "Fe–Fe", "distance_Å": 2.71, "neighbours": 2, "spins": "parallel", "J_meV": 31.4}, {"pair": "Fe–Fe", "distance_Å": 3.83, "neighbours": 4, "spins": "opposed", "J_meV": -42.9}, {"pair": "Fe–Fe", "distance_Å": 5.42, "neighbours": 2, "spins": "parallel", "J_meV": -6.5}, {"pair": "Fe–Fe", "distance_Å": 5.42, "neighbours": 2, "spins": "parallel", "J_meV": 5.1}, {"pair": "Fe–Fe", "distance_Å": 7.66, "neighbours": 4, "spins": "parallel", "J_meV": 3.2}, {"pair": "Fe–Fe", "distance_Å": 11.55, "neighbours": 8, "spins": "parallel", "J_meV": -0.6}]}, "structure": {"origin_choice": 2, "cell": {"a": 3.832, "c": 10.195}, "sites": [["Ca", "2c", 0.25, 0.25, 0.259], ["Fe", "2a", 0.75, 0.25, 0], ["Au", "2b", 0.75, 0.25, 0.5], ["P", "2c", 0.25, 0.25, 0.8737]], "relaxed_in": "r²SCAN", "starting_structure": "a calculated one from the Alexandria database"}, "ground_state": {"method": "r²SCAN", "program": "dft", "energy_above_hull_meV_per_atom": 28, "magnetic_order": "antiferromagnetic"}, "notes_on_the_results": {"notes": ["In this calculation it is a metal.", "All of one atom's couplings add up to: Fe +390 meV. In such a sum each counts as positive where it favours this order. The model fades them out between 12 and 24 Å, and each sum is of the faded ones, though the chief couplings are given whole. Pairs that the crystal's symmetry relates have different couplings in this order, which no Heisenberg model on a rigid lattice would give. One cause may be that the order strains the cell, so that the pairs' lengths differ from those listed by up to 0.04 Å. The couplings are therefore averaged for all but the magnons, and then add up to: Fe +185 meV. In the model, parallel spins lie 218 meV per spin above this order, with the structure held.", "In the model this order is stable against every small turn, so no spiral, canting or other order lies lower.", "In one direction its order has next to no stiffness, since its layers or chains are hardly coupled or since couplings cancel, and a lone layer or chain of such spins never quite orders. So the Monte Carlo's figure is only an estimate: the temperature at which the order spreads across the finite sample that was simulated, or across one of its layers. Whether and where the real crystal orders would depend on its anisotropy and on quantum fluctuations, which are left out.", "The magnons are from linear spin-wave theory without anisotropy. The higher magnons would be broadened by the electrons' spin flips.", "The response is on a k-mesh of 405 points, with a smearing of 0.1 eV.", "A metal's distant couplings converge slowly. In our test on 142 metals of up to 16 atoms, by the force theorem, a k-mesh 1.5 times as fine, with the couplings faded out by 36 Å, changed the mean-field temperature by a median 1%. It changed those stiffnesses and magnon speeds that we would give as values by a median 3%, and one in ten by over 14%, and it reversed the order's stability against small turns in 9 of the metals.", "The remaining notes are on the crystal's structure and ground state.", "In its magnetic order, a distortion strains the crystal by up to 0.7%, which is averaged out in the structure that is given."]}, "run_times": {"this_property": ["r²SCAN single point (16 atoms, 48 k-points, spin-polarised, light settings): 13 s on 4 vCPUs (AMD EPYC).", "r²SCAN single point with exchange couplings (16 atoms, 405 k-points, spin-polarised): 9.7 min on 8 vCPUs (Intel Xeon).", "UppASD, classical Heisenberg Monte Carlo temperature scan with the model's ground state and spin waves (4 spins and 1,552 couplings per cell, supercells of some thousands of spins): 13 min on 2 vCPUs (Intel Xeon).", "Together these used 1.7 vCPU-hours."]}}